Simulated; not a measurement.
{"formula": "Hf4N5", "space_group": "I4/m", "property": "electric field gradients and quadrupole couplings", "method": {"name": "r²SCAN", "program": "dft", "known_error": "In our tests on 74 crystals, 83 quadrupole couplings of various elements lay typically 10% from the measured ones, and within 25% four times in five, though small ones can be far off."}, "notes": ["The gradients are for atoms at rest. Vzz is the tensor's principal value of largest size. A coupling is the size of eQVzz/h, for the isotope's tabulated quadrupole moment Q (Stone, IAEA, INDC(NDS)-0833, 2021). A site's number counts its element's sites in the structure's order.", "Spin–orbit coupling is left out, which can move the gradients at and beside Hf. In our tests it moved some heavy elements' by next to nothing, and Bi's in Bi₂Se₃ by over half."], "caution": "Some of these results are doubtful; see the notes after them.", "structure": {"cell": {"a": 7.153, "c": 4.414}, "sites": [["Hf", "8h", 0.1027, 0.2894, 0], ["N", "2a", 0, 0, 0], ["N", "8h", 0.1828, 0.6089, 0]], "relaxed_in": "r²SCAN", "starting_structure": "a calculated one from the Alexandria database"}, "values": {"sites": {"Hf": {"Vzz_1e21_V_per_m2": -13.6, "asymmetry": 0.93, "isotope": "177Hf", "quadrupole_coupling_size_MHz": 1112, "highest_NQR_line_MHz": 216}, "N1": {"Vzz_1e21_V_per_m2": 0.14, "asymmetry": 0.0, "Vzz_axis": "along c", "isotope": "14N", "quadrupole_coupling_size_MHz": 0.067, "highest_NQR_line_MHz": 0.051}, "N2": {"Vzz_1e21_V_per_m2": -1.11, "asymmetry": 0.65, "Vzz_axis": "at right angles to c", "isotope": "14N", "quadrupole_coupling_size_MHz": 0.551, "highest_NQR_line_MHz": 0.502}}}, "ground_state": {"method": "r²SCAN", "program": "dft", "energy_above_hull_meV_per_atom": 32, "magnetic_order": "none"}, "notes_on_the_results": {"notes": ["At N1, a coarser mesh of k-points changes the gradient by 7%.", "By Löwdin's projections, N1's p orbital along the axis of Vzz holds 1.40 electrons, and the two across it 1.41 each on average; N2's p orbital along the axis of Vzz holds 1.44 electrons, and the two across it 1.41 each on average. These counts move charge from anions to cations, so they compare only between sites with like neighbours, and to about 0.03 electron. In our tests an imbalance of under 0.2 electron followed the gradient poorly.", "At Hf, a coarser mesh of k-points may change the gradient by up to a quarter, or by 0.04 × 10²¹ V/m² where it is small.", "Where the asymmetry is near 1, Vzz's sign and axis say little."]}, "run_times": {"this_property": ["r²SCAN single point with electric field gradients, 2 runs (9 atoms): 10 s (2,048 k-points) and 20 s (4,000 k-points) on 16 vCPUs (AMD EPYC).", "r²SCAN single point (9 atoms, 768 k-points): 20 s on 4 vCPUs (AMD EPYC).", "Together these used 9.3 vCPU-minutes."]}}